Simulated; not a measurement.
{"formula": "Pb9(ClO4)2F16", "space_group": "R-3", "property": "electronic permittivity and Born charges", "method": {"name": "HSE06 perturbation theory, with the ions held, on the structure from r²SCAN+rVV10", "program": "dft", "known_error": "In our tests of HSE06 on 19 crystals without moments, the electronic permittivity was typically 2% from the measured one, and at worst 35% too low."}, "notes": ["The indices and the reflectance, at normal incidence, hold well below the gap and above the vibrations, and the polarisability is by Clausius and Mossotti's relation. A single permittivity is a mean over directions, and the single index and the reflectance follow from the mean electronic permittivity. The principal indices are listed lowest first, and the birefringence is their spread.", "Tensors have x along a and y in the plane of a and b, and a Born tensor is that of the atom at its site's listed position, with a row for each direction of the field. An element's sites are numbered in the structure's order.", "The structure's stability wasn't tested in HSE06.", "The values leave out spin–orbit coupling.", "The remaining notes are on the crystal's structure and ground state.", "The gap of a halide in r²SCAN+rVV10 is typically 25 to 35% too narrow, by our tests.", "With spin–orbit coupling a gap in r²SCAN+rVV10 is usually too narrow, so it needn't be nearer the real one than the gap without."], "caution": "The crystal's structure or ground state is in some doubt; see the notes after the results.", "structure": {"cell": {"a": 7.328, "c": 36.784}, "sites": [["Pb", "3a", 0, 0, 0], ["Pb", "6c", 0, 0, 0.3419], ["Pb", "18f", 0.0088, 0.36, 0.4181], ["Cl", "6c", 0, 0, 0.1584], ["O", "6c", 0, 0, 0.198], ["O", "18f", 0.0359, 0.8337, 0.1454], ["F", "6c", 0, 0, 0.068], ["F", "6c", 0, 0, 0.2732], ["F", "18f", 0.0058, 0.2374, 0.5986], ["F", "18f", 0.0068, 0.3563, 0.3549]], "relaxed_in": "r²SCAN+rVV10", "starting_structure": "a measured one from the Crystallography Open Database"}, "values": {"electronic_permittivity": 2.91, "refractive_index": 1.71, "principal_refractive_indices": [1.705, 1.706, 1.706], "birefringence": 0.002, "reflectance_below_the_gap": 0.068, "electronic_polarisability_Å3_per_formula_unit": 52.9, "electronic_permittivity_tensor": [[2.91, 0, 0], [0, 2.91, 0], [0, 0, 2.91]], "born_charges_e": [{"site": "Pb1", "mean": 3.17, "tensor": [[3.25, 0.05, 0], [-0.05, 3.25, 0], [0, 0, 3.02]]}, {"site": "Pb2", "mean": 3.19, "tensor": [[3.26, -0.02, 0], [0.02, 3.26, 0], [0, 0, 3.05]]}, {"site": "Pb3", "mean": 3.16, "tensor": [[3.48, 0.28, -0.36], [0.27, 3.11, 0.3], [-0.24, 0.33, 2.9]]}, {"site": "Cl", "mean": 3.58, "tensor": [[2.9, -0.01, 0], [0.01, 2.9, 0], [0, 0, 4.95]]}, {"site": "O1", "mean": -1.59, "tensor": [[-0.81, 0.01, 0], [-0.01, -0.81, 0], [0, 0, -3.14]]}, {"site": "O2", "mean": -1.25, "tensor": [[-1.11, 0.31, 0.29], [0.33, -1.23, -0.25], [0.45, -0.4, -1.4]]}, {"site": "F1", "mean": -1.62, "tensor": [[-1.68, -0.07, 0], [0.07, -1.68, 0], [0, 0, -1.48]]}, {"site": "F2", "mean": -1.61, "tensor": [[-1.63, 0.02, 0], [-0.02, -1.63, 0], [0, 0, -1.55]]}, {"site": "F3", "mean": -1.54, "tensor": [[-2.21, -0.59, -0.12], [-0.62, -1.48, 0.19], [-0.09, 0.19, -0.95]]}, {"site": "F4", "mean": -1.56, "tensor": [[-1.57, -0.04, -0.03], [-0.04, -1.44, 0.12], [-0.03, 0.07, -1.67]]}]}, "ground_state": {"method": "r²SCAN+rVV10", "program": "dft", "energy_above_hull_meV_per_atom": 43, "magnetic_order": "none"}, "notes_on_the_results": {"notes": ["The remaining notes are on the crystal's structure and ground state.", "The ground state's band edges weren't searched for again with spin–orbit coupling, so its gap with that may be too wide."]}, "run_times": {"this_property": ["HSE06 single point (35 atoms, 4 k-points): 13 s on 16 vCPUs (Intel Xeon).", "HSE06 DFPT permittivity and Born charges with their ground state (35 atoms, 4 k-points, further k-points of its own for the field's response): 2.6 min on 16 vCPUs (Intel Xeon).", "Together these used 45 vCPU-minutes."]}}